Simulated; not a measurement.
{"formula": "CsCeIn2Cl6", "space_group": "R3", "property": "Bader charges", "method": {"name": "r²SCAN+U (U = 1 eV on Ce), with Bader's analysis of the density", "program": "our DFT code", "known_error": "In our tests on over 100 crystals, our DFT code's and VASP's mean charges of an element differed by 0.01 e in the median, and by about 0.3 e at most, in perchlorates, where our DFT code's match a calculation with all the electrons."}, "notes": ["A Bader charge is not an oxidation state: in a salt it's usually smaller, and in an alloy it also counts how the atoms share the space.", "Our own script averages the atoms' charges, and gives any maximum of the density on a bond between two like atoms of a non-metal or metalloid to those atoms.", "The remaining notes are on the crystal's structure and ground state.", "In our tests on UO₂, CeO₂ and CeF₃, the gap in r²SCAN+U was about 1 to 3 eV too narrow (against the measured gaps in Chen and Kaltsoyannis, J. Phys. Chem. C 126, 11426, 2022; Lukens et al., Chemical Science, 2023; and Itoh et al., Journal of Luminescence, 2009).", "r²SCAN+U can choose the wrong magnetic order, or give one to a crystal that really has none."], "caution": "The crystal's structure or ground state is in some doubt; see the notes after the results.", "structure": {"cell": {"a": 8.114, "c": 19.482}, "sites": [["Cs", "3a", 0, 0, 0], ["Ce", "3a", 0, 0, 0.4753], ["In", "3a", 0, 0, 0.2652], ["In", "3a", 0, 0, 0.7783], ["Cl", "9b", 0.0146, 0.6152, 0.2107], ["Cl", "9b", 0.0369, 0.2728, 0.3783]], "relaxed_in": "r²SCAN+U (U = 1 eV on Ce)", "starting_structure": "a calculated one from the Alexandria database"}, "values": {"mean_charges_e": {"Cs": 0.89, "Ce": 2.09, "In": 0.8, "Cl": -0.76}, "mean_basin_volumes_Å3": {"Cs": 39.1, "Ce": 20.7, "In": 33.6, "Cl": 36.6}}, "ground_state": {"method": "r²SCAN+U", "program": "our DFT code", "energy_above_hull_meV_per_atom": 59, "magnetic_order": "ferromagnetic", "kind_of_order_is_decided_in_this_method": false}, "notes_on_the_results": {"notes": ["The basins leave out 6% of the cell, where the density is under 0.001 electrons per bohr³.", "The remaining notes are on the crystal's structure and ground state.", "The magnetic order is undecided, since the lowest states are too close to rank with confidence. The spins lie 8.0 Å or more apart and hardly couple, so they would be paramagnetic at all but the lowest temperatures."]}, "run_times": {"this_property": ["Our DFT code, r²SCAN+U single point with Bader charges (10 atoms, 128 k-points, spin-polarised): 88 s on 16 vCPUs (Intel Xeon)."]}}